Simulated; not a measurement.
{"formula": "SrSe", "space_group": "Fm-3m", "property": "the volume at which its energy is least, and the bulk modulus", "method": {"name": "AFQMC on the volume, starting from the crystal as relaxed in r²SCAN+rVV10", "program": "Our DFT code; VASP 6.6.1", "by_quantity": ["bulk modulus: AFQMC, under hydrostatic pressure; in a supercell of 8 atoms, carried to the infinite crystal by the RPA", "volume: AFQMC; in a supercell of 8 atoms, carried to the infinite crystal by the RPA"], "in_general": "Auxiliary-field quantum Monte Carlo (AFQMC), without a constraint, in a supercell of up to 168 electrons, carried to the infinite crystal by Hartree–Fock and the random-phase approximation (RPA). It takes three volumes, without vibrations. For twelve simple crystals its volumes lay 0.9% above the measurements in Goldzak et al. (2022) on average, and r²SCAN's 1.2%. Its bulk moduli missed by 2% (at most 8%), and r²SCAN's by 3%. Our DFT code does the random walk, with harder atomic datasets than a ground state's, at their own cutoff. VASP gives Hartree–Fock and the RPA. Our own scripts choose the supercells, extrapolate in the basis and the k-mesh, and add the parts.", "caveats": ["Our DFT code calculated the energy by auxiliary-field quantum Monte Carlo (AFQMC) at 27.51, 30.41 and 33.61 Å³ per atom, in a supercell of 8 atoms at one k-point, with a basis made from PBEsol's orbitals. VASP carried it to the infinite crystal by the random-phase approximation (RPA) on Hartree–Fock orbitals.", "The errors are judged from the walk's noise, and from our tests on other crystals against measurements and in larger supercells."]}, "notes": ["Our DFT code calculated the energy by auxiliary-field quantum Monte Carlo (AFQMC) at 27.51, 30.41 and 33.61 Å³ per atom, in a supercell of 8 atoms at one k-point, with a basis made from PBEsol's orbitals. VASP carried it to the infinite crystal by the random-phase approximation (RPA) on Hartree–Fock orbitals.", "The errors are judged from the walk's noise, and from our tests on other crystals against measurements and in larger supercells. The curve's shape is r²SCAN+rVV10's: the volume takes only its slope from AFQMC, and the bulk modulus its curvature too."], "structure": {"cell": {"a": 6.242}, "sites": [["Sr", "4a", 0, 0, 0], ["Se", "4b", 0.5, 0.5, 0.5]], "relaxed_in": "r²SCAN+rVV10", "starting_structure": "a measured one from the Crystallography Open Database"}, "values": {"volume_by_AFQMC_in_Å³_per_atom": 30.32, "correction_by_AFQMC_to_the_volume_in_%": -0.3, "bulk_modulus_by_AFQMC_in_GPa": 46}, "notes_on_the_results": {"notes": ["Volume by AFQMC: 30.32 ± 0.33 Å³ per atom, with the atoms at rest, which is 0.3% smaller than r²SCAN+rVV10's 30.41. That makes a = 6.236 ± 0.023 Å. The difference is no more than the error, so it doesn't settle which volume is the larger.", "Bulk modulus by AFQMC: 46 ± 4 GPa, at that volume. On the same path r²SCAN+rVV10 gives 47 GPa, at its own volume.", "From the smallest volume to the largest, AFQMC's energy changes by −2 meV per atom, and r²SCAN+rVV10's by −6. Of AFQMC's, Hartree–Fock gives −201, the RPA's correlation 187 and the walk 12.", "Found in the same way, and set against r²SCAN+rVV10's, the volume with Hartree–Fock alone is far over 5% larger, and with the RPA on Hartree–Fock orbitals it is about the same."], "on_the_method": {"uncertainty_of_the_calculation": {"bulk modulus": "4.0 GPa", "volume": "0.33 Å³ per atom"}}}, "run_times": {"this_calculation": ["Our DFT code, PBEsol ground state (2 atoms, 4×4×4 k-mesh): 4 s on 4 vCPUs (Intel Xeon).", "Our DFT code, r²SCAN+rVV10 relaxation in a fixed cell, 3 runs (2 atoms, 9×9×9 k-mesh, 1 step): 3 to 4 s each on 4 vCPUs, summing to 10 s.", "Our DFT code, free-projection AFQMC energy with its PBEsol orbitals, 3 runs (8 atoms, 1 k-point, 56 correlated electrons, 182 orbitals): from 2.8 min (statistical error of 0.7 meV per atom) to 4.9 min (statistical error of 0.8 meV per atom) on 32 vCPUs, summing to 11 min."]}}